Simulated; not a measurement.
{"title": "Ni dissolved in ZrN", "series": ["Guests in ZrN, between the sites", "Guests in ZrN, on the N site", "Guests in ZrN, on the Zr site", "Ni in conducting nitrides, between the sites", "Ni in conducting nitrides, on a metal's site", "Ni in conducting nitrides, on a non-metal's site"], "method": "Plane-wave PAW DFT in our DFT code, in a neutral periodic cell of the ideal crystal, of fixed size, at 0 K, with no zero-point energy or spin–orbit coupling. The learned potential PET-OMat-S 1.0 proposed starting structures, and gives none of the values. r²SCAN relaxed them with quicker settings: a 2×2×2 k-mesh, a smearing of 0.2 eV, coarser grids, larger cores for a host's late metals, and plane waves that fade out around 390 eV. r²SCAN's energies are single points at those structures, on a 6×6×6 mesh (interpolated from a coarser one) with that cutoff at 510 eV and a search for lower electronic and magnetic states, and are extrapolated from a smearing of 0.1 eV to none. PBEsol, RPBE and optB86b-vdW gave single points on the coarse mesh, with spin only where r²SCAN has moments and with those structures stretched to each one's own lattice, and take r²SCAN's correction for the mesh.", "definitions": "A solution energy is that of putting one guest atom in the crystal, and is positive where that costs energy. The guest comes from face-centred cubic Ni, whose atoms' moments, in μB, are 0.7 in r²SCAN, 0.6 in PBEsol, 0.7 in RPBE and 0.6 in optB86b-vdW. A removed host atom goes to a reservoir at either of two limits. Each is where the host meets that pure element (hexagonal close-packed Zr; N₂ gas) or, if that comes first, where the other element's vacancies cost nothing. Each method has its own limits, which are named as in r²SCAN. These are outer bounds, which ignore antisites, the host's other compounds and any that the guest would form. A relaxation volume is by how much the defect would swell a free crystal, from the cell's pressure. The strain energy is roughly what that swelling would take off the solution energy, and hasn't been taken off. A route's highest saddle includes the making of any vacancy, and so is its activation energy in equilibrium, along its easiest direction. Routes and sites that aren't listed aren't compared, and may be lower.", "known_errors": "These solution energies haven't been checked against measurements. Interstitials' barriers in compounds haven't been checked against measurements. In compounds, activation energies were on average 51% off the measured ones, and 9 of 10 were too high. That misses our mark for the values. In tests, a final mesh 1.6 times as dense moved 9 solution energies by 0.03 eV on average (0.9% of their size, and 0.06 eV at most). Cells of twice the size moved 15 solution energies by 0.05 eV on average (1.4% of their size, and 0.19 eV at most). VASP in our DFT code's place moved 9 solution energies by 0.01 eV on average (0.3% of their size, and 0.03 eV at most).", "host": {"name": "ZrN", "structure": "rock salt", "space_group": "Fm-3m (225)", "r²SCAN lattice constants, Å": [4.586, 4.586, 4.586], "r²SCAN bulk modulus, GPa": 262, "supercell": "128 sites, at least 12.97 Å from their images", "formation energy, eV per atom": {"r²SCAN": -1.94, "PBEsol": -1.94, "RPBE": -1.54, "optB86b-vdW": -1.95}, "r²SCAN mean Bader charges, e": {"Zr": 1.98, "N": -1.98}, "r²SCAN chemical potentials, in eV from the pure elements'": {"Zr-rich (where N vacancies cost nothing)": {"Zr": -0.4, "N": -3.48}, "N-rich (where Zr vacancies cost nothing)": {"Zr": -2.62, "N": -1.26}}}, "sites": {"on the Zr site": {"solution energy, eV": {"against pure Zr": {"r²SCAN": 3.7, "PBEsol": 4.12, "RPBE": 3.51, "optB86b-vdW": 3.96}, "Zr-rich (where N vacancies cost nothing)": {"r²SCAN": 3.3, "PBEsol": 3.65, "RPBE": 3.06, "optB86b-vdW": 3.57}, "N-rich (where Zr vacancies cost nothing)": {"r²SCAN": 1.08, "PBEsol": 0.68, "RPBE": 1.08, "optB86b-vdW": 0.75}}, "agreement": "r²SCAN, PBEsol, RPBE and optB86b-vdW put its value against pure Zr from 3.51 to 4.12 eV, a spread of 16% of r²SCAN's value.", "in r²SCAN": {"guest's nearest atoms' distances, Å": {"N": [2.0, 2.01, 2.02]}, "guest's Bader charge, e": 0.36, "guest's Bader volume, Å³": 11.5, "guest's moment, μB": 0.0, "relaxation volume, Å³": -0.7, "those distances in the perfect crystal, Å": {"N": [2.29, 2.29, 2.29, 2.29, 2.29, 2.29]}, "guest's distance from the site, Å": 0.82, "largest move of a host atom, Å": 0.1, "strain energy of the fixed cell, eV": 0.0, "atoms around the guest (x y z from it, Å)": "N -0.48 -1.88 -0.48; N -0.47 0.49 1.89; N 1.90 0.49 -0.48; Zr -0.46 -1.81 1.82; Zr 1.82 -1.81 -0.47; Zr 1.82 0.48 1.82; N -2.85 0.49 -0.48; N -0.48 0.49 -2.86; N -0.48 2.87 -0.48; N 1.85 -1.83 1.85; Zr -2.73 -1.76 -0.47; Zr -0.46 -1.76 -2.73; Zr -2.72 0.48 1.77; Zr 1.78 0.48 -2.73; Zr -0.46 2.74 1.77; Zr 1.78 2.74 -0.47"}}, "on the N site": {"solution energy, eV": {"against pure N": {"r²SCAN": 4.84, "PBEsol": 4.9, "RPBE": 4.11, "optB86b-vdW": 4.83}, "Zr-rich (where N vacancies cost nothing)": {"r²SCAN": 1.37, "PBEsol": 1.5, "RPBE": 1.49, "optB86b-vdW": 1.32}, "N-rich (where Zr vacancies cost nothing)": {"r²SCAN": 3.58, "PBEsol": 4.47, "RPBE": 3.46, "optB86b-vdW": 4.14}}, "agreement": "r²SCAN, PBEsol, RPBE and optB86b-vdW put its value against pure N from 4.11 to 4.90 eV, a spread of 16% of r²SCAN's value.", "in r²SCAN": {"guest's nearest atoms' distances, Å": {"Zr": [2.39, 2.39, 2.39, 2.39, 2.39, 2.39]}, "guest's Bader charge, e": -1.82, "guest's Bader volume, Å³": 17.2, "guest's moment, μB": 0.0, "relaxation volume, Å³": 9.9, "those distances in the perfect crystal, Å": {"Zr": [2.29, 2.29, 2.29, 2.29, 2.29, 2.29]}, "guest's distance from the site, Å": 0.0, "largest move of a host atom, Å": 0.1, "strain energy of the fixed cell, eV": 0.05, "atoms around the guest (x y z from it, Å)": "Zr -2.39 0.00 0.00; Zr 0.00 -2.39 0.00; Zr 0.00 2.39 0.00; Zr 2.39 0.00 0.00; Zr 0.00 0.00 2.39; Zr 0.00 0.00 -2.39; N 2.32 2.32 0.00; N -2.32 0.00 -2.32; N -2.32 -2.32 0.00; N 0.00 -2.32 -2.32; N 0.00 2.32 2.32; N 2.32 0.00 2.32; N -2.32 0.00 2.32; N -2.32 2.32 0.00; N 2.32 -2.32 0.00; N 0.00 -2.32 2.32; N 0.00 2.32 -2.32; N 2.32 0.00 -2.32"}}, "added, as an interstitial": {"solution energy, eV": {"r²SCAN": 5.82, "PBEsol": 5.74, "RPBE": 5.71, "optB86b-vdW": 5.76}, "agreement": "r²SCAN, PBEsol, RPBE and optB86b-vdW put it from 5.71 to 5.82 eV, a spread of 2% of r²SCAN's value.", "in r²SCAN": {"form": "The guest lies off the sites, 1.98 Å from the nearest.", "guest's nearest atoms' distances, Å": {"N": [2.02, 2.03, 2.03, 2.03], "Zr": [2.28, 2.28, 2.28, 2.28]}, "guest's Bader charge, e": 0.18, "guest's Bader volume, Å³": 8.5, "guest's moment, μB": 0.0, "relaxation volume, Å³": 14.4, "atoms around the guest (x y z from it, Å)": "N 1.17 1.17 -1.17; N 1.17 -1.17 1.17; N -1.17 1.17 1.17; N -1.17 -1.17 -1.17; Zr 1.31 -1.32 -1.32; Zr -1.32 1.31 -1.32; Zr -1.32 -1.32 1.31; Zr 1.31 1.32 1.32", "strain energy of the fixed cell, eV": 0.11}}}, "compared": {"Zr-rich (where N vacancies cost nothing)": {"lowest of these sites": {"r²SCAN": "N site", "PBEsol": "N site", "RPBE": "N site", "optB86b-vdW": "N site"}, "each route's highest saddle over the guest on its lowest site, or in a pair with a vacancy where that lies lower, eV": {"as an interstitial": {"r²SCAN": 4.96, "PBEsol": 4.87, "RPBE": 4.69, "optB86b-vdW": 4.98}, "by Zr vacancies": {"r²SCAN": 6.83, "PBEsol": 7.86, "RPBE": 5.99, "optB86b-vdW": 7.74}, "by N vacancies": {"r²SCAN": 3.09, "PBEsol": 3.05, "RPBE": 2.79, "optB86b-vdW": 3.07}}, "such a pair's depth under the lowest site, with its vacancy paid for and with no clusters, eV": {"on N sites": {"r²SCAN": 0.06, "PBEsol": 0.06, "RPBE": 0.04, "optB86b-vdW": 0.05}}, "lowest of these routes": {"r²SCAN": "by N vacancies", "PBEsol": "by N vacancies", "RPBE": "by N vacancies", "optB86b-vdW": "by N vacancies"}}, "N-rich (where Zr vacancies cost nothing)": {"lowest of these sites": {"r²SCAN": "Zr site", "PBEsol": "Zr site", "RPBE": "Zr site", "optB86b-vdW": "Zr site"}, "each route's highest saddle over the guest on its lowest site, or in a pair with a vacancy where that lies lower, eV": {"as an interstitial": {"r²SCAN": 5.2, "PBEsol": 5.65, "RPBE": 5.07, "optB86b-vdW": 5.53}, "by Zr vacancies": {"r²SCAN": 2.63, "PBEsol": 2.71, "RPBE": 2.43, "optB86b-vdW": 2.66}, "by N vacancies": {"r²SCAN": 7.76, "PBEsol": 9.78, "RPBE": 7.11, "optB86b-vdW": 9.26}}, "such a pair's depth under the lowest site, with its vacancy paid for and with no clusters, eV": {"on Zr sites": {"r²SCAN": 0.01, "PBEsol": 0.02, "RPBE": 0.02, "optB86b-vdW": 0.02}}, "lowest of these routes": {"r²SCAN": "by Zr vacancies", "PBEsol": "by Zr vacancies", "RPBE": "by Zr vacancies", "optB86b-vdW": "by Zr vacancies"}}}, "run_times": ["r²SCAN relaxation of the perfect supercell, in our DFT code (128 atoms): 57 s on 16 vCPUs (AMD EPYC).", "r²SCAN single points at the full cutoff, on the fine mesh with a search for lower electronic states, and on the coarse mesh, in our DFT code, 6 runs (128 to 129 atoms): 880 to 3,680 s each on 16 vCPUs (AMD EPYC, Intel Xeon).", "single points in PBEsol, RPBE, optB86b-vdW, in our DFT code, 4 runs (128 to 129 atoms): 121 to 640 s each on 8 vCPUs (AMD EPYC).", "relaxations of a reference crystal or molecule in each functional, in our DFT code, 8 runs (1 to 2 atoms): 6 to 18 s each on 8 vCPUs (AMD EPYC).", "a search for single sites' forms with the learned potential PET-OMat-S 1.0, which only proposes structures, 2 runs (128 atoms): 54 to 81 s each on 4 vCPUs (AMD EPYC).", "r²SCAN relaxations of one site, in our DFT code, 2 runs (128 atoms): 221 to 251 s each on 8 vCPUs (AMD EPYC).", "a search for forms and paths with the learned potential PET-OMat-S 1.0, which only proposes structures (129 atoms): 913 s on 8 vCPUs (AMD EPYC).", "a stretch of the search for the lowest path, which is many r²SCAN relaxations and elastic bands, in our DFT code (129 atoms): 2,377 s on 16 vCPUs (AMD EPYC).", "single points in HSE06, in our DFT code (129 atoms): 53 s on one H200."]}